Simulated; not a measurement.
{"material": "amorphous Al₅₆Ti₂₉Sc₁₅ oxide", "nominal_atomic_percent": {"Al": 21.17, "O": 62.19, "Sc": 5.67, "Ti": 10.96}, "how_its_cells_were_made": "The learned potential PET-MAD-S 1.6 cooled 6 melts of about 100 atoms (starting temperature 3200 to 4000 K) at 70 to 87 K/ps, with its pressure corrected to DFT's, to 45% of their starting temperature, and then to 300 K in a few ps. VASP, in r²SCAN+rVV10 without spin, then relaxed each glass's atoms and volume at 0 K. Springs kept the hot anions from pairing. So fast a quench leaves more disorder than a real glass has, and the composition may really crystallise or unmix.", "cell": "Number 2 of 6. One cell's values scatter about the glass's.", "atoms_in_the_cell": {"Al": 21, "O": 61, "Sc": 5, "Ti": 11}, "structure": {"method": "A learned potential's quench, last relaxed in r²SCAN+rVV10 by our DFT code.", "cubic_cell_side_angstrom": 10.3, "positions_angstrom": {"Al": [[2.76, 6.68, 7.24], [1.05, 0.21, 0.22], [9.66, 5.86, 1.17], [3.97, 8.84, 1.34], [6.51, 1.85, 1.53], [8.92, 8.84, 9.32], [2.34, 5.12, 4.83], [2.08, 6.74, 0.06], [5.71, 10.19, 9.25], [3.58, 1.3, 5.69], [3.62, 1.1, 2.48], [4.93, 3.69, 3.37], [7.77, 4.25, 3.42], [7.62, 5.38, 6.31], [8.21, 1.26, 8.03], [10.02, 5.93, 8.5], [5.01, 5.91, 4.86], [9.27, 8.61, 1.83], [3.36, 8.95, 8.63], [9.09, 6.85, 3.83], [1.6, 7.35, 3.1]], "O": [[1.13, 4.16, 5.65], [8.28, 4.23, 5.12], [8.47, 5.11, 7.83], [7.21, 0.13, 4.6], [6.0, 5.85, 9.76], [2.87, 2.53, 1.49], [2.73, 0.07, 1.02], [0.04, 9.46, 6.12], [2.2, 0.23, 6.26], [9.21, 7.6, 8.1], [6.37, 3.47, 7.91], [0.06, 7.23, 2.2], [4.68, 8.73, 9.95], [3.17, 4.93, 7.32], [8.77, 5.46, 2.76], [4.54, 9.85, 2.68], [1.42, 1.65, 9.38], [8.32, 7.4, 0.61], [8.14, 1.85, 6.39], [2.03, 5.57, 3.17], [0.38, 7.13, 4.62], [8.82, 4.76, 0.04], [8.38, 6.83, 5.55], [10.08, 9.83, 2.93], [10.12, 1.75, 4.09], [4.1, 0.28, 8.49], [3.9, 4.31, 4.65], [0.55, 4.34, 1.38], [2.36, 8.72, 4.01], [1.65, 9.54, 8.91], [4.35, 4.6, 1.98], [5.24, 2.38, 5.7], [2.82, 5.14, 0.23], [8.46, 2.47, 9.28], [3.59, 8.3, 6.97], [2.79, 1.33, 4.05], [5.19, 2.09, 2.75], [6.63, 0.5, 7.81], [0.39, 6.49, 10.06], [0.48, 2.1, 7.06], [5.82, 5.39, 6.35], [5.29, 7.66, 4.5], [2.62, 7.65, 1.5], [0.94, 6.57, 7.17], [6.16, 4.9, 3.74], [0.65, 4.31, 8.61], [10.27, 1.48, 1.16], [5.64, 7.79, 1.71], [8.13, 8.14, 3.14], [5.47, 1.08, 0.25], [7.14, 9.08, 9.55], [4.75, 10.2, 5.56], [7.86, 2.71, 2.58], [2.89, 7.22, 8.94], [3.22, 2.49, 7.02], [3.23, 6.55, 5.4], [10.0, 9.31, 0.36], [7.56, 0.32, 1.9], [9.4, 0.04, 8.38], [6.36, 3.5, 0.51], [4.21, 3.47, 9.17]], "Sc": [[3.51, 1.67, 9.79], [9.67, 2.89, 5.58], [10.26, 3.08, 10.16], [1.09, 0.08, 4.45], [6.43, 9.15, 3.27]], "Ti": [[6.49, 0.97, 5.93], [9.16, 1.15, 2.58], [4.83, 4.59, 0.19], [1.74, 3.62, 7.33], [4.8, 3.74, 7.12], [6.49, 7.54, 0.19], [9.97, 7.7, 6.31], [2.34, 4.27, 1.75], [0.9, 0.33, 7.58], [7.49, 4.07, 9.32], [3.85, 8.62, 5.16]]}}, "density": {"method": "The volume that VASP's r²SCAN+rVV10 gave after the learned potential's quench.", "known_error": "It was 4% from the measured density (root mean square) in 45 oxide glasses and dense films.", "g_per_cm3": 3.49}, "thermal_conductivity": {"method": "Calculated by the harmonic theory of Allen and Feldman, in r²SCAN+rVV10 without spin, by our plane-wave PAW DFT code. That relaxed the cell's atoms again at its volume, to 0.003 eV/Å, and found its force constants by perturbation theory, at 500 eV and Γ. They were interpolated to 4×4×4 wavevectors, with the long-ranged forces of the Born charges. A mode's diffusivity sums its couplings to the others by the heat flux, and we gave that sum's delta function a Gaussian's standard deviation of 1.4 meV, which is four spacings of the lower half of the modes. The modes have Bose–Einstein statistics, and the structure is frozen at every temperature. Anharmonicity, the long free paths of sound waves, any electrons' heat and a film's interfaces are left out.", "known_error": "It usually reads low, and it failed its check on films. For about 55 bulk oxide glasses at room temperature, it gave a median 0.8 of the measured value, and 0.65 to 1.1 for eight in ten. About a quarter of those were measured as diffusivities, which we multiplied by our own heat capacities. For 19 oxide and nitride films the median was 0.8 too, but that range was 0.5 to 1.6, and it predicted the changes between one laboratory's films no better than assuming none. In–Zn and In–Ga–Zn oxides read 0.45 to 0.75, and no oxide of Hf or Zr could be checked. Other temperatures are nearly unchecked, and the cold values can be much lower still, as Si₃N₄'s was at 100 K.", "at_300_k_w_per_m_k": 1.36, "along_x_y_and_z_at_300_k_w_per_m_k": [1.38, 1.34, 1.36], "by_temperature_w_per_m_k": {"100 K": 0.547, "150 K": 0.847, "200 K": 1.07, "250 K": 1.24, "300 K": 1.36, "400 K": 1.51, "500 K": 1.6, "600 K": 1.65}}, "dielectric_response": {"method": "Perturbation theory in r²SCAN+rVV10 by our DFT code, on a shifted 2×2×2 mesh, with the ions' part from the harmonic modes at Γ. One soft mode can dominate that part in a cell.", "known_error": "These weren't themselves checked against measurements. In 356 oxide cells both constants were a median 2% above those of a method in VASP, whose static constant erred by about 25% against measured oxides. That one was 1.6 to 1.8 times too high for five of nine films with much La or Zr, and only 0.4 to 0.6 of the four highest measured constants, those of Nb₂O₅, SrTa₂O₆, LaLuO₃ and a bismuth borate.", "electronic_dielectric_constant": 3.77, "static_dielectric_constant": 14.0, "mean_born_charges_e": {"Al": 3.02, "O": -2.15, "Sc": 3.75, "Ti": 4.48}}, "run_times": ["r²SCAN+rVV10 relaxation, perturbation theory with a field and Allen–Feldman sums in our DFT code (98 atoms): 591 s on 16 vCPUs (AMD EPYC)."]}